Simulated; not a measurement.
{"formula": "TiCrPd6", "space_group": "P4/mmm", "property": "orbital make-up of the electronic states", "method": {"name": "r²SCAN, with Löwdin's projections of the states", "program": "our DFT code", "known_error": "In our tests on 61 crystals, our DFT code and VASP agreed within 0.05 eV on a centre and 1 point on a share nine times in ten, but another choice of orbitals often changes a share by 10 to 60% of itself, and typically moves a centre by 0.1 eV, or by 0.3 for an early metal's d and 0.7 for a metal's p."}, "notes": ["Our DFT code projects the states on free atoms' orbitals, made orthogonal by Löwdin's method, and our own script averages over energy, so counts and shares are approximate.", "A shell's centre is the mean energy of the middle 80% of its filled states, over all its element's atoms, and its marks are the means around their 10% and 90% points. Its count includes its share of the bonds, so a formally empty shell has one too.", "Energies are from the Fermi level, and states are counted down to −12 eV, or −17 for Ti 3d and Cr 3d. A shell may have gaps between its marks, so its centre is a mean and needn't be a level. Weight in a distant band can pull a mark far out, and the centre too.", "Densities of states are of both spins, and are converged to about 5%, except beside narrow peaks and in dips. Those at the Fermi level are averaged over about 0.1 eV, so beside a steep edge they take in its tail.", "The rest of the states lies in shells that aren't named, such as most elements' outer s, or in no orbital, as between the atoms. Most metals' empty p shells aren't projected on, so their neighbours' counts and shares take in part of that weight.", "The remaining notes are on the crystal's structure and ground state.", "r²SCAN puts the magnetic metals Cr, Fe and Co too low in energy beside many of their compounds, so one that has been made can seem unstable, most of all where that element is among its competing phases.", "r²SCAN can give a metal moments that are too large, or that the real one lacks, and can choose the wrong order."], "values": {"filled_shells": {"Ti 3d": {"electrons_per_atom": 2.6, "centre_eV": -2.58, "lower_mark_eV": -4.9, "upper_mark_eV": -0.4}, "Cr 3d": {"electrons_per_atom": 4.8, "centre_eV": -1.61, "lower_mark_eV": -4.2, "upper_mark_eV": -0.2}, "Pd 4d": {"electrons_per_atom": 9.3, "centre_eV": -2.95, "lower_mark_eV": -4.8, "upper_mark_eV": -0.9}}, "states_at_the_fermi_level_per_eV_per_atom": 0.91, "mean_states_per_eV_per_atom_in_ranges_from_the_fermi_level": {"−1.5 to 0 eV": 1.18, "−0.3 to 0 eV": 1.19, "0 to 0.3 eV": 0.58, "0 to 1.5 eV": 0.68}, "shares_at_the_fermi_level_percent": {"Pd 4d": 52, "Cr 3d": 19, "Ti 3d": 14, "the rest": 15}, "states_at_the_fermi_level_per_eV_per_atom_of_its_element": {"Ti 3d": 0.99, "Cr 3d": 1.4, "Pd 4d": 0.63}}, "structure": {"cell": {"a": 3.894, "c": 7.817}, "sites": [["Ti", "1a", 0, 0, 0], ["Cr", "1b", 0, 0, 0.5], ["Pd", "1c", 0.5, 0.5, 0], ["Pd", "1d", 0.5, 0.5, 0.5], ["Pd", "4i", 0, 0.5, 0.2447]], "relaxed_in": "r²SCAN", "starting_structure": "a calculated one from the Alexandria database"}, "ground_state": {"method": "r²SCAN", "program": "our DFT code", "energy_above_hull_meV_per_atom": 2, "magnetic_order": "antiferromagnetic"}, "notes_on_the_results": {"notes": ["Within 1.5 eV of the Fermi level the density of states, per eV and atom and averaged over about 0.1 eV, is highest (1.53) at the upper end of that range. Within 1.5 eV of the Fermi level it is lowest (0.23) at +0.70 eV."]}, "run_times": {"this_property": ["Our DFT code, r²SCAN single point with density of states (16 atoms, 7×7×7 k-mesh, 13×13×13 k-mesh for the density of states, spin-polarised): 2.0 min on 16 vCPUs (AMD EPYC)."]}}